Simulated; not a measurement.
{"formula": "Na2Mn2TiSe6", "space_group": "C2/m", "property": "altermagnetism and spin splitting", "method": {"name": "r²SCAN", "program": "dft", "known_error": "Its classing of a given order agreed with a second analysis for all 137 antiferromagnets in our tests, so it is as sure as the calculated order and structure."}, "notes": ["These values belong to the calculated collinear order, which may well not be the real one, and another order would have others.", "The remaining notes are on the crystal's structure and ground state.", "r²SCAN can choose the wrong magnetic order, or give one to a crystal that really has none."], "caution": "The crystal's structure or ground state is in some doubt; see the notes after the results.", "structure": {"cell": {"a": 6.664, "b": 10.858, "c": 7.424, "beta": 109.17}, "sites": [["Na", "4g", 0, 0.1691, 0], ["Mn", "4h", 0, 0.3314, 0.5], ["Ti", "2c", 0, 0, 0.5], ["Se", "4i", 0.2701, 0, 0.304], ["Se", "8j", 0.2206, 0.167, 0.711]], "relaxed_in": "r²SCAN", "starting_structure": "a calculated one from the Alexandria database"}, "values": {"is_altermagnet": false, "largest_spin_moment_within_a_sphere_μB": 3.8}, "ground_state": {"method": "r²SCAN", "program": "dft", "energy_above_hull_meV_per_atom": 4, "magnetic_order": "antiferromagnetic"}, "notes_on_the_results": {"notes": ["In the calculated order, spins are opposed in all of the Mn–Mn pairs at 3.66 Å and in half at 3.77 Å. The real crystal's pattern can be another.", "It isn't an altermagnet, since a translation takes one spin's atoms to the other's, which makes the two spins' bands the same at every k-point. None of the orders that were searched is one.", "The remaining notes are on the crystal's structure and ground state.", "Without a U, the gap in r²SCAN of a compound with moments on an open d shell can be several times too narrow."]}}